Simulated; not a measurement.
{"formula": "SrLaAgSe3", "space_group": "Cmcm", "property": "band gap", "method": {"name": "HSE06, without phonons or spin–orbit coupling, but for the values that name the coupling", "program": "dft", "known_error": "In our tests on 80 compounds of Cu or Ag, HSE06 missed the measured gap by 0.35 eV on average, and was usually too narrow."}, "notes": ["HSE06's band edges were sought on its k-mesh, at points where the ground state's bands lie at or near their edges, and where its own levels pointed to a narrower gap. So a place that symmetry doesn't fix is usually taken from those bands, and is only rough.", "Coordinates of k are in the reciprocal axes of the conventional cell."], "values": {"band_gap_eV": 2.28, "gap_type": "indirect", "valence_top_at": "Γ", "conduction_bottom_at": "zone-boundary point k = (0, 1, 0)", "least_direct_gap_eV": 2.56, "least_direct_gap_at": "near k = (0, 0.66, 0)", "band_gap_with_spin_orbit_eV": 2.22}, "structure": {"cell": {"a": 4.274, "b": 13.797, "c": 11.077}, "sites": [["Ag", "4c", 0, 0.4755, 0.25], ["Sr", "4c", 0, 0.7544, 0.25], ["La", "4a", 0, 0, 0], ["Se", "4c", 0, 0.0913, 0.25], ["Se", "8f", 0, 0.355, 0.067]], "relaxed_in": "r²SCAN+rVV10", "starting_structure": "a calculated one from the Alexandria database"}, "ground_state": {"method": "r²SCAN+rVV10", "program": "dft", "energy_above_hull_meV_per_atom": 19, "band_gap_eV": 1.92, "magnetic_order": "none"}, "notes_on_the_results": {"notes": ["The gap with spin–orbit coupling is HSE06's, less the 0.06 eV that the coupling takes from the gap in r²SCAN on this structure."]}, "run_times": {"this_property": ["HSE06 single point with band energies (12 atoms, 48 k-points, bands at 2 k-points): 42 s on 16 vCPUs (AMD EPYC).", "r²SCAN single point, 2 runs (12 atoms): 16 s (40 k-points) and 21 s (144 k-points) on 4 vCPUs (AMD EPYC).", "r²SCAN single point with band energies, 2 runs (12 atoms, 40 k-points): 14 s (bands at 16 k-points) and 22 s (bands at 52 k-points) on 4 vCPUs (AMD EPYC).", "r²SCAN+SOC single point with band energies (12 atoms, 40 k-points, with a search for the band edges over many further k-points): 46 s on 16 vCPUs (AMD EPYC).", "Together these used 28 vCPU-minutes.", "Of these, the runs added for a study of the band edges with spin–orbit coupling (methods run: r²SCAN, r²SCAN+SOC) used 17 vCPU-minutes.", "A calculation may also rest on runs that weren't added for it."]}}